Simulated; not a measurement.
{"formula": "Ti2InC", "space_group": "P6_3/mmc", "property": "relaxed structure and ground state", "method": {"name": "vdW-DF3-opt2", "program": "VASP 6.6.1", "in_general": "The crystal is relaxed with density functional theory in VASP, a plane-wave PAW code, using vdW-DF3-opt2, a nonlocal van der Waals functional, with spin. DFT starts from a learned potential's guess (PET-MAD or PET-OMat) where that lies near the starting structure, and from the starting structure too where the guess goes far. A few collinear magnetic orders are tried wherever a moment survives, and the relaxation keeps the starting symmetry unless such an order lowers it. All this is at 0 K, for perfectly ordered crystals, without zero-point energy, spin–orbit coupling or a Hubbard U. VASP gives the energies, forces and stresses, and our own optimiser moves the atoms and the cell, with the stress corrected for the finite cutoff."}, "structure": {"cell": {"a": 3.124, "c": 14.06}, "sites": [["Ti", "4f", "1/3", "2/3", 0.5788], ["In", "2c", "1/3", "2/3", 0.25], ["C", "2a", 0, 0, 0]], "relaxed_in": "vdW-DF3-opt2", "starting_structure": "a calculated one from the Materials Project", "before_relaxation": {"space_group": "P6_3/mmc", "cell": {"a": 3.136, "c": 14.131}, "sites": [["Ti", "4f", "1/3", "2/3", 0.5788], ["In", "2c", "1/3", "2/3", 0.25], ["C", "2a", 0, 0, 0]]}}, "values": {"volume_Å3_per_atom": 14.85, "density_g_per_cm3": 6.22, "formation_energy_eV_per_atom": -0.737, "band_gap_eV": 0.0, "magnetic_order": "none"}, "notes_on_the_results": {"notes": ["Relaxed Ti₂InC: space group P6_3/mmc, 8 atoms in the primitive cell, 14.85 Å³ per atom, 6.22 g/cm³", "Neighbours: Ti has 3 C at 2.12 Å, 9 Ti (3 at 2.86 and 6 at 3.12 Å) and 3 In at 3.01 Å. In has 6 Ti at 3.01 Å and 6 In at 3.12 Å [anticuboctahedron]. C has 6 Ti at 2.12 Å [CTi₆ octahedron, angles 85 to 95°].", "Formation energy: −0.737 eV per atom, from ω-Ti (space group P6/mmm; vdW-DF3-opt2 puts this form 12 meV per atom lower than hcp Ti), tetragonal In (space group I4/mmm) and graphite (space group P6_3/mmc).", "Magnetism: no moments. No lower state came from starting with parallel spins.", "Band gap (vdW-DF3-opt2): none, so it is a metal. Its electrons could fill whole bands, but these overlap the next by at least 1.65 eV. The density of states at the Fermi level, averaged over about 0.1 eV, is 0.30 per eV per atom."]}, "run_times": {"this_calculation": ["VASP, vdW-DF3-opt2 single point, 4 runs (8 atoms): from 49 s (72 k-points, spin-polarised, light settings) to 1.9 min (507 k-points) on 16 vCPUs, summing to 4.6 min.", "The learned potential PET-OMat, finite-difference Hessian to precondition DFT's relaxation (8 atoms): 9 s on 4 vCPUs (AMD EPYC).", "VASP, vdW-DF3-opt2 relaxation (8 atoms, 300 k-points, 3 steps): 3.0 min on 16 vCPUs (AMD EPYC).", "VASP, vdW-DF3-opt2 single point with band energies (8 atoms, 507 k-points, bands at 114 k-points): 3.0 min on 16 vCPUs (AMD EPYC).", "Together these used 2.8 vCPU-hours."]}}